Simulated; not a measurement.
{"material": "amorphous SiO₂/largely crystalline HfO₂ with an oxide layer of 50% La and 50% Mg", "family": "dipole layers between amorphous silica and largely crystalline hafnia", "design": {"dopant": "La", "codopant": "Mg", "share": 50}, "added_cations_1e14_per_cm2": {"La": 3.63, "Mg": 3.63}, "method": "Learned potentials made this structure. NEP89 quenched the two films, and PET-MAD relaxed them, and then, with every mass set to 25 u, melted the middle of the stack at 5000 K, held it at 3200 K for 4.5 ps, cooled it to 1400 K in 9 ps and then to 100 K, and relaxed it. r²SCAN at 500 eV (PAW, Γ point, dipole correction) then relaxed it for up to 12 steps, towards 0.12 eV/Å. Atoms tagged 0 stayed where the potentials put them, and those tagged 2 moved as one body. The undoped stacks' and crystalline oxides' values were calculated beforehand in the DFT code, with the same PAW files. A threshold shift is the vacuum step of a blank, which is the same stack with a layer of HfO₂, less this stack's.", "check_against_measurements": "This method missed its check: for six elements, differences between mean shifts were 0.32 V off, where 0.25 was allowed and predicting no change gives 0.44. That supports a large change's direction, and not its size. The other quantities are unchecked.", "limits": "There is no silicon channel, gate metal or fixed charge, and the layer was put at the interface by hand. The potentials have no explicit long-range electrostatics. PET-MAD's energies favour large dipoles more than r²SCAN's do, so it probably exaggerates differences between layers. The slab's free faces can set its gap. The melt's height is fixed by an assumed volume for each oxide, which the added thickness mostly repeats.", "note": "This is one small glass. Its step scatters from glass to glass by 0.6 to 1.2 V, depending on the layer, so only the mean of many is a prediction. A state's shares are as the DFT code divides it among the atoms, and another division would give other shares.", "zero_of_the_shifts": "The blank only adds HfO₂ to HfO₂, which should shift nothing, yet its vacuum step lies 0.26 ± 0.05 V from that of the stack with no layer, for an unknown cause. So the zero of these shifts is unsure by about that much, and those from the blank were mostly more negative than the measured ones.", "threshold_shift_of_all_cells_V": {"mean": -0.512, "standard_error": 0.077, "cells": 128, "mean_from_the_stack_with_no_layer": -0.247}, "r2SCAN": {"vacuum_step_hafnia_less_silica_eV": -1.258, "slab_gap_eV": 3.521, "highest_filled_state_shares": {"Si": 0.04, "O": 0.94, "Hf": 0.0, "La": 0.01, "Mg": 0.01}, "lowest_empty_state_shares": {"Si": 0.0, "O": 0.4, "Hf": 0.6, "La": 0.0, "Mg": 0.0}, "threshold_shift_V": -0.884, "largest_force_left_eV_per_angstrom": 0.539, "dopants": {"La": {"effective_coordination_number": 4.97, "oxygen_bond_angstrom": 2.403, "share_of_its_oxygens_on_Si": 0.45, "share_of_its_oxygens_on_Hf": 0.55}, "Mg": {"effective_coordination_number": 4.04, "oxygen_bond_angstrom": 1.987, "share_of_its_oxygens_on_Si": 0.53, "share_of_its_oxygens_on_Hf": 0.4}}, "Si_O_Si_bridges": 43, "oxygens_on_one_Si": 10, "O_O_bonds": 0}, "structure_from_the_learned_potentials": {"cell_angstrom": [10.5, 10.5, 29.0], "elements": "Si Si O O O Si O Si Si O O Si O O Si O O O O O O Si O O Si Si Si Si O O O Si O O O O Si O Si O O O O O Si O O O Si O O Si O Si O O Si O O O Si O Si O O O O O Si O Si O Hf O Hf O O O O O O O O O Hf Hf Hf Hf O O O O O O O Hf Hf Hf O O O O O Hf Hf O O O O Hf O Hf O O O Hf O Hf Hf O Hf O O Hf O O O O Hf Hf Hf O Hf O O O O O Hf O Hf O O O La Mg O Mg O Mg Mg O O La La O La O O O O O", "tags": "110100111011100001001011010000100110001000000011011111000101111100111011111111111121212121222112112221222221222212122122121212212121112121111222111111111111111111", "positions_angstrom": [[8.774, 6.449, 12.11], [5.759, 7.585, 9.56], [6.332, 1.3, 5.281], [7.08, 2.818, 14.169], [5.314, 8.679, 8.489], [4.929, 1.329, 6.135], [4.182, 2.472, 11.22], [7.431, 4.028, 10.543], [3.553, 0.946, 11.075], [9.841, 3.925, 7.008], [5.824, 4.403, 10.424], [0.885, 2.132, 10.499], [1.291, 2.747, 12.044], [1.359, 10.039, 5.528], [8.41, 9.022, 7.475], [3.289, 8.158, 5.708], [5.456, 6.79, 6.504], [8.979, 7.478, 10.855], [3.045, 9.826, 7.721], [9.927, 9.384, 7.046], [4.466, 6.808, 10.116], [8.284, 3.799, 7.47], [4.489, 4.833, 12.543], [2.241, 8.021, 12.858], [10.483, 0.13, 6.173], [1.14, 7.02, 13.419], [7.74, 1.018, 6.056], [6.879, 6.454, 7.199], [4.402, 2.863, 6.215], [0.426, 1.409, 7.043], [10.052, 1.274, 10.792], [3.821, 6.833, 6.487], [3.861, 0.31, 5.445], [7.421, 2.647, 11.366], [8.817, 1.372, 13.156], [8.003, 7.577, 6.87], [0.567, 2.962, 7.434], [3.082, 6.84, 7.965], [3.362, 5.006, 13.738], [7.867, 2.301, 7.042], [8.279, 9.181, 9.067], [9.19, 0.723, 5.302], [6.716, 6.516, 8.818], [3.444, 5.372, 5.861], [4.472, 10.071, 8.494], [1.948, 3.514, 6.86], [3.887, 10.382, 17.829], [4.397, 0.014, 10.036], [2.856, 9.693, 6.09], [0.304, 3.308, 14.506], [8.323, 5.047, 11.413], [3.54, 5.799, 9.192], [6.493, 8.292, 10.817], [7.273, 1.916, 12.81], [8.104, 3.951, 9.062], [0.556, 2.949, 9.052], [3.469, 4.04, 6.81], [1.876, 5.503, 13.453], [7.447, 10.14, 6.837], [2.169, 1.184, 10.233], [4.378, 4.056, 11.094], [0.72, 7.336, 14.938], [1.549, 2.683, 13.688], [3.076, 3.412, 14.072], [3.98, 4.497, 8.315], [5.157, 0.792, 7.668], [3.054, 4.848, 10.446], [6.173, 0.802, 12.76], [9.603, 0.374, 12.087], [7.414, 4.981, 6.774], [8.088, 8.763, 10.593], [8.353, 9.981, 11.554], [7.645, 6.806, 19.577], [2.371, 9.692, 16.01], [7.581, 1.198, 19.613], [2.314, 5.4, 19.858], [4.586, 1.26, 15.441], [1.398, 2.153, 17.702], [7.734, 7.894, 17.906], [5.474, 8.966, 14.762], [7.175, 5.033, 18.686], [9.455, 2.615, 19.953], [2.352, 9.549, 23.71], [4.408, 5.0, 18.61], [2.35, 2.865, 22.185], [2.433, 3.891, 18.443], [5.85, 8.114, 22.19], [9.393, 9.166, 18.176], [4.101, 6.711, 21.704], [5.995, 0.062, 19.308], [9.352, 9.545, 23.715], [7.6, 9.233, 21.898], [2.35, 1.489, 23.657], [9.284, 0.108, 19.618], [2.538, 4.709, 16.629], [4.103, 0.2, 23.282], [2.278, 9.012, 17.999], [9.017, 4.032, 18.577], [2.351, 6.74, 23.66], [0.601, 9.232, 21.895], [0.604, 6.712, 21.703], [5.827, 2.564, 20.05], [0.6, 3.983, 21.892], [5.851, 2.866, 22.185], [7.602, 0.198, 23.283], [2.348, 4.298, 23.711], [7.599, 6.713, 21.704], [9.353, 8.0, 20.015], [4.1, 1.462, 21.701], [7.601, 5.449, 23.284], [0.603, 1.461, 21.699], [9.351, 2.865, 22.184], [9.268, 5.533, 19.916], [5.852, 4.294, 23.714], [2.367, 10.489, 19.727], [4.1, 5.449, 23.286], [7.602, 1.461, 21.7], [2.826, 1.071, 16.333], [0.602, 5.448, 23.282], [9.351, 6.736, 23.658], [0.75, 1.161, 19.47], [4.101, 3.983, 21.897], [2.32, 7.912, 19.956], [9.351, 8.115, 22.189], [0.47, 4.739, 18.325], [4.104, 9.235, 21.893], [9.351, 1.485, 23.653], [9.111, 4.005, 16.579], [2.352, 8.116, 22.188], [4.152, 1.065, 19.559], [0.602, 0.2, 23.281], [0.526, 7.657, 17.95], [3.952, 6.689, 19.599], [2.334, 2.548, 20.085], [5.85, 9.543, 23.719], [4.037, 2.424, 18.026], [9.352, 4.296, 23.712], [8.224, 10.372, 17.009], [5.811, 3.612, 18.105], [5.505, 4.193, 16.292], [0.574, 6.448, 19.598], [5.852, 1.483, 23.652], [7.602, 3.983, 21.895], [5.848, 6.734, 23.66], [8.96, 2.027, 15.556], [4.862, 0.124, 13.872], [10.25, 6.437, 12.74], [1.897, 9.841, 13.584], [3.43, 0.2, 12.496], [4.184, 5.743, 16.584], [5.257, 2.987, 14.842], [1.818, 1.271, 14.486], [7.567, 2.448, 18.021], [0.453, 5.32, 15.855], [5.428, 7.464, 13.142], [3.839, 7.533, 17.717], [5.971, 9.396, 16.99], [4.179, 6.026, 14.667], [7.58, 6.892, 13.094], [0.607, 10.244, 17.923], [5.792, 7.559, 20.028], [0.2, 10.088, 12.843]]}, "structure_after_r2SCAN": {"cell_angstrom": [10.5, 10.5, 29.0], "elements": "Si Si O O O Si O Si Si O O Si O O Si O O O O O O Si O O Si Si Si Si O O O Si O O O O Si O Si O O O O O Si O O O Si O O Si O Si O O Si O O O Si O Si O O O O O Si O Si O Hf O Hf O O O O O O O O O Hf Hf Hf Hf O O O O O O O Hf Hf Hf O O O O O Hf Hf O O O O Hf O Hf O O O Hf O Hf Hf O Hf O O Hf O O O O Hf Hf Hf O Hf O O O O O Hf O Hf O O O La Mg O Mg O Mg Mg O O La La O La O O O O O", "tags": "110100111011100001001011010000100110001000000011011111000101111100111011111111111121212121222112112221222221222212122122121212212121112121111222111111111111111111", "positions_angstrom": [[8.665, 6.422, 12.096], [5.744, 7.576, 9.544], [6.332, 1.3, 5.281], [6.952, 2.824, 13.925], [5.314, 8.679, 8.489], [4.929, 1.329, 6.135], [4.201, 2.407, 11.178], [7.441, 3.974, 10.54], [3.47, 0.92, 11.074], [9.841, 3.925, 7.008], [5.85, 4.393, 10.437], [0.8, 2.123, 10.45], [1.06, 2.98, 11.838], [1.359, 10.039, 5.528], [8.41, 9.022, 7.475], [3.289, 8.158, 5.708], [5.456, 6.79, 6.504], [8.925, 7.351, 10.763], [3.045, 9.826, 7.721], [9.927, 9.384, 7.046], [4.459, 6.813, 10.119], [8.284, 3.799, 7.47], [4.513, 4.62, 12.614], [2.106, 8.239, 12.187], [10.483, 0.13, 6.173], [1.184, 7.201, 12.952], [7.74, 1.018, 6.056], [6.879, 6.454, 7.199], [4.402, 2.863, 6.215], [0.426, 1.409, 7.043], [10.043, 1.156, 10.75], [3.821, 6.833, 6.487], [3.861, 0.31, 5.445], [7.388, 2.523, 11.214], [8.745, 1.358, 13.052], [8.003, 7.577, 6.87], [0.567, 2.962, 7.434], [3.082, 6.84, 7.965], [3.153, 5.191, 13.411], [7.867, 2.301, 7.042], [8.279, 9.181, 9.067], [9.19, 0.723, 5.302], [6.716, 6.516, 8.818], [3.444, 5.372, 5.861], [4.472, 10.071, 8.494], [1.948, 3.514, 6.86], [3.355, 10.746, 17.485], [4.318, -0.037, 10.052], [2.856, 9.693, 6.09], [-0.088, 3.986, 14.077], [8.328, 4.944, 11.482], [3.549, 5.796, 9.198], [6.484, 8.286, 10.786], [7.189, 1.824, 12.669], [8.104, 3.951, 9.062], [0.556, 2.949, 9.052], [3.469, 4.04, 6.81], [1.858, 5.706, 12.65], [7.447, 10.14, 6.837], [2.11, 1.205, 10.245], [4.416, 3.986, 11.082], [1.169, 7.643, 14.524], [1.154, 3.135, 13.466], [2.638, 3.726, 13.951], [3.98, 4.497, 8.315], [5.157, 0.792, 7.668], [3.126, 4.816, 10.457], [6.157, 0.64, 12.631], [9.573, 0.308, 12.066], [7.414, 4.981, 6.774], [8.087, 8.688, 10.566], [8.356, 9.866, 11.564], [7.071, 7.032, 19.19], [1.955, 10.128, 15.636], [7.055, 1.418, 19.096], [1.733, 5.708, 19.473], [4.212, 1.715, 15.079], [0.754, 2.504, 17.261], [7.362, 8.026, 17.485], [5.165, 9.177, 14.728], [6.573, 5.325, 18.291], [8.871, 2.905, 19.493], [1.759, 9.855, 23.301], [3.817, 5.327, 18.186], [1.757, 3.171, 21.775], [1.803, 4.244, 18.005], [5.256, 8.42, 21.781], [8.838, 9.447, 18.006], [3.507, 7.017, 21.295], [5.333, 0.374, 19.149], [8.758, 9.852, 23.305], [7.007, 9.539, 21.488], [1.756, 1.795, 23.248], [8.831, 0.385, 19.466], [1.888, 5.186, 16.251], [3.509, 0.506, 22.872], [1.69, 9.42, 17.588], [8.417, 4.344, 18.15], [1.758, 7.046, 23.25], [0.007, 9.539, 21.485], [0.01, 7.018, 21.294], [5.183, 2.901, 19.601], [0.007, 4.289, 21.482], [5.257, 3.172, 21.775], [7.008, 0.505, 22.874], [1.755, 4.604, 23.302], [7.006, 7.019, 21.294], [8.796, 8.259, 19.663], [3.506, 1.768, 21.291], [7.008, 5.755, 22.874], [0.01, 1.767, 21.289], [8.758, 3.171, 21.775], [8.687, 5.805, 19.541], [5.259, 4.6, 23.304], [1.74, 10.806, 19.273], [3.507, 5.755, 22.876], [7.009, 1.767, 21.29], [2.466, 1.544, 15.961], [0.008, 5.755, 22.873], [8.758, 7.042, 23.248], [0.14, 1.501, 19.075], [3.508, 4.289, 21.487], [1.718, 8.228, 19.554], [8.758, 8.421, 21.779], [-0.123, 5.092, 17.944], [3.511, 9.542, 21.484], [8.758, 1.791, 23.244], [8.642, 4.384, 16.171], [1.759, 8.422, 21.778], [3.56, 1.44, 19.187], [0.008, 0.506, 22.871], [-0.03, 7.952, 17.522], [3.343, 6.994, 19.2], [1.743, 2.88, 19.666], [5.257, 9.849, 23.309], [3.396, 2.773, 17.566], [8.758, 4.602, 23.302], [7.349, 10.707, 17.384], [5.22, 3.918, 17.682], [4.962, 4.56, 15.876], [0.001, 6.744, 19.208], [5.259, 1.789, 23.242], [7.008, 4.289, 21.485], [5.255, 7.04, 23.25], [9.085, 2.404, 15.224], [4.745, 0.37, 13.831], [10.07, 6.621, 12.896], [1.779, 9.752, 13.629], [3.266, 0.306, 12.547], [3.596, 6.095, 16.197], [5.128, 3.354, 14.403], [1.136, 1.768, 14.362], [6.996, 2.808, 17.613], [-0.155, 6.008, 15.528], [5.334, 7.755, 13.057], [3.244, 7.883, 17.349], [5.353, 9.446, 17.041], [3.809, 6.365, 14.279], [7.44, 6.924, 13.009], [-0.066, 10.569, 17.477], [5.219, 7.882, 19.535], [0.081, 10.028, 12.934]]}, "run_times": ["melt and quench of 2 cells with the learned potential PET-MAD, 64 runs (162 atoms): 2,331 to 4,431 s each on 4 vCPUs (AMD EPYC, Intel Xeon).", "r²SCAN relaxation, 128 runs (162 atoms): 132 to 919 s each on 16 vCPUs (AMD EPYC, Intel Xeon).", "HSE06 single point, 4 runs (162 atoms): 407 to 680 s each on 16 vCPUs (AMD EPYC, Intel Xeon)."]}